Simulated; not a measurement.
{"formula": "Tl3Mn2VF9", "space_group": "P-3m1", "property": "magnetic ground state among collinear orders", "method": {"name": "r²SCAN+U (U = 1.7 eV on Mn and 1 eV on V)", "program": "dft", "known_error": "On oxides and halides with a U in our tests, it told rightly whether a magnet has a net moment or is an antiferromagnet in 158 of 184, missed measured ordered moments by 0.3 μB on average, and gave an order to 10 of 11 that really have none. Its competing phases and elements may have used any of our builds. Put on one zero, their energies agreed within 0.13 meV per atom in nine of ten, but about one magnetic run in fifty ended in another state."}, "notes": ["The moments are spins alone, and a site's is that within a sphere whose radius is about 0.4 of its atom's shortest bond.", "A label such as F2 counts that element's sites, in the structure's order.", "The values with spin–orbit coupling rest on a further run, with no atom moved and the spins started along c. All the others leave it out.", "In our tests on five chlorides and bromides, the gap in r²SCAN with a U was up to 1.5 eV too narrow. We have tested no fluoride, whose gap may be several eV too narrow.", "With spin–orbit coupling a gap in r²SCAN+U is usually too narrow, so it needn't be nearer the real one than the gap without."], "caution": "Some of these results are doubtful; see the notes after them.", "values": {"magnetic_order": "ferrimagnetic", "kind_of_order_is_decided_in_this_method": false, "net_moment_μB_per_formula_unit": 3.0, "magnetisation_T": 0.15, "site_moments_μB": {"Mn": [4.26, -4.26], "V": 2.28, "F2": [0.04, -0.04]}, "with_spin_orbit": {"sizes_of_spin_moments_μB": {"Mn": 4.26, "V": 2.28}, "net_spin_moment_μB_per_formula_unit": 3.0}, "without_it_on_the_same_k_points": {"sizes_of_spin_moments_μB": {"Mn": 4.26, "V": 2.28}, "net_spin_moment_μB_per_formula_unit": 3.0}, "list_of_orders": [{"order": "spins opposed in all of the Mn–V pairs at 4.22 Å and all of the Mn–Mn pairs at 4.24 Å", "energy_meV_per_magnetic_atom": -8.4}, {"order": "the ground state's order (spins opposed in half of the Mn–V pairs at 4.22 Å and all of the Mn–Mn pairs at 4.24 Å)", "energy_meV_per_magnetic_atom": -8.4}, {"order": "spins opposed in none of the Mn–V pairs at 4.22 Å and all of the Mn–Mn pairs at 4.24 Å", "energy_meV_per_magnetic_atom": -8.2}, {"order": "parallel spins", "energy_meV_per_magnetic_atom": 0}, {"order": "Mn opposed to V (spins opposed in all of the Mn–V pairs at 4.22 Å and none of the Mn–Mn pairs at 4.24 Å)", "energy_meV_per_magnetic_atom": 0.2}]}, "structure": {"cell": {"a": 5.976, "c": 7.318}, "sites": [["Tl", "1a", 0, 0, 0], ["Tl", "2d", "1/3", "2/3", 0.3349], ["Mn", "2d", "1/3", "2/3", 0.8321], ["V", "1b", 0, 0, 0.5], ["F", "3e", 0.5, 0, 0], ["F", "6i", 0.1656, 0.8344, 0.6648]], "relaxed_in": "r²SCAN+U (U = 1.7 eV on Mn and 1 eV on V)", "starting_structure": "a calculated one from the Alexandria database"}, "ground_state": {"method": "r²SCAN+U", "program": "dft", "energy_above_hull_meV_per_atom": 1}, "notes_on_the_results": {"notes": ["By their coarse meshes of k-points, the list's energies can be several meV off.", "The magnetic order is undecided, since the lowest states are too close to rank with confidence. One of them has opposed spins and no net moment, and the values are for another. Spins are opposed in half of the Mn–V pairs at 4.22 Å and in all of the Mn–Mn pairs at 4.24 Å. The pairs that F bridges at over 140° are Mn–F–V at 4.22 Å (180°), half opposed; and Mn–F–Mn at 4.24 Å (180°), all opposed.", "No state is clearly lower than this one, of those found from ten collinear starts. The list's distances and energies, per Mn or V atom, are from rougher runs with fewer k-points, on the structure relaxed from parallel spins. With the two compared states relaxed and with the full k-points, this state lies 8.5 meV per Mn or V atom below parallel spins. The list leaves out further states, from −5.6 up."]}}